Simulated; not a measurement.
{"formula": "Y4Au2Zn", "space_group": "R-3m", "property": "plasma frequency and Fermi velocity", "method": {"name": "r²SCAN", "program": "The DFT code and BoltzTraP2 26.3.1", "known_error": "In our tests on 28 metals, its plasma frequencies missed the measured ones by 13% in the median and were mostly too high, most of all in the magnets Fe and FeSn, at 1.7 and 2.6 times the measured."}, "notes": ["BoltzTraP2 interpolated the bands from 2128 irreducible k-points. The sums over the Fermi surface are at 300 K, without spin–orbit coupling. The plasma frequency is Drude's, unscreened. All electrons are taken to have one mean free path λ, which isn't calculated. Correlations that make electrons heavier are left out."], "structure": {"cell": {"a": 5.01, "c": 24.524}, "sites": [["Y", "6c", 0, 0, 0.1258], ["Y", "6c", 0, 0, 0.3765], ["Au", "6c", 0, 0, 0.2492], ["Zn", "3a", 0, 0, 0]], "relaxed_in": "r²SCAN", "starting_structure": "a calculated one from the Alexandria database"}, "values": {"plasma_frequency_eV": 2.19, "rms_fermi_velocity_1e5_m_per_s": 2.88, "resistivity_times_mean_free_path_1e-16_ohm_m2": 31.5, "lowest_plasma_frequency_eV": 2.03, "highest_plasma_frequency_eV": 2.26, "resistivity_times_mean_free_path_along_best_axis_1e-16_ohm_m2": 29.5, "resistivity_times_mean_free_path_along_worst_axis_1e-16_ohm_m2": 36.6}, "ground_state": {"method": "r²SCAN", "program": "dft", "energy_above_hull_meV_per_atom": 91, "magnetic_order": "none"}, "notes_on_the_results": {"notes": ["The plasma frequency is 2.26 eV in the ab plane and 2.03 along c, with a root mean square of 2.19. On their own k-mesh, these sums have 0.56 states per eV and atom at the Fermi level.", "The resistivity times λ is 29.5 × 10⁻¹⁶ Ω m² in the ab plane and 36.6 along c, with a harmonic mean of 31.5."]}, "run_times": {"this_property": ["r²SCAN single point with band energies, 2 runs (7 atoms, 256 k-points): 15 s (bands at 58 k-points) and 17 s (bands at 132 k-points) on 4 vCPUs (Intel Xeon).", "r²SCAN single point with band energies, 8 runs (7 atoms, 256 k-points): from 8 s (bands at 290 k-points) to 16 s (bands at 1,064 k-points) on 16 vCPUs, summing to 95 s.", "BoltzTraP2, band interpolation and Boltzmann transport, 5 runs (7 atoms, 6 bands): from 3 s (58 irreducible k-points) to 29 s (2,128 irreducible k-points) on 4 vCPUs (AMD EPYC), summing to 46 s.", "Together these used 31 vCPU-minutes."]}}